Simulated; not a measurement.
{"formula": "Th9PaO20", "space_group": "P-1", "property": "effective masses", "method": {"name": "r²SCAN without spin–orbit coupling or phonons, as the bare bands' conductivity masses, averaged over each edge's carriers at 300 K", "program": "The DFT code and BoltzTraP2 26.3.1"}, "notes": ["A carrier's mass is the harmonic mean over directions.", "The distance to the next band is the least at one k-point, among the states within 0.1 eV of the edge.", "A density-of-states mass is that of one band with both spins which would hold as many carriers.", "The moments are held in their order, which a real crystal may have lost at 300 K. Another order, even of nearly the same energy, can halve or double a heavy mass.", "Values are capped at 50 mₑ. A heavier mass is only rough, and the interpolation's noise can make it far too light.", "The calculated cell is nearly 10 copies of a smaller one. That folds the bands, so the next band can be the same one, brought from another wavevector.", "In reality an actinide's 5f bands are much changed by spin–orbit coupling and by correlation, which are left out, so the figures for any edge that is made of them are only a rough guide.", "The remaining notes are on the crystal's structure and ground state.", "Few compounds of Pa have been made, so a missing competing phase is likelier than usual.", "A partly filled 5f shell has several states in r²SCAN, and a calculation can end in one that is up to 0.1 eV per atom above the lowest, with another gap and another ranking of the magnetic orders.", "r²SCAN puts the filled 5f levels of protactinium too high and the empty ones too low, so the real gap may be much wider than r²SCAN's, as it was by 1.5 to 2 eV in our tests of three dioxides.", "With spin–orbit coupling a gap in r²SCAN is usually too narrow, so it needn't be nearer the real one than the gap without.", "r²SCAN can choose the wrong magnetic order, or give one to a crystal that really has none."], "caution": "Some of these results are doubtful; see the notes after them.", "structure": {"cell": {"a": 6.853, "b": 7.909, "c": 8.842, "alpha": 103.08, "beta": 97.5, "gamma": 106.7}, "sites": [["Th", "1a", 0, 0, 0], ["Th", "2i", 0.1992, 0.3994, 0.3994], ["Th", "2i", 0.1997, 0.8992, 0.3992], ["Th", "2i", 0.4006, 0.3012, 0.801], ["Th", "2i", 0.3994, 0.7997, 0.8004], ["Pa", "1c", 0, 0.5, 0], ["O", "2i", 0.0509, 0.2298, 0.854], ["O", "2i", 0.0517, 0.7244, 0.8499], ["O", "2i", 0.1509, 0.6751, 0.5485], ["O", "2i", 0.1494, 0.1748, 0.5508], ["O", "2i", 0.2467, 0.6211, 0.2452], ["O", "2i", 0.2484, 0.1239, 0.25], ["O", "2i", 0.3491, 0.5756, 0.9495], ["O", "2i", 0.3494, 0.0753, 0.9498], ["O", "2i", 0.451, 0.0262, 0.6499], ["O", "2i", 0.451, 0.5249, 0.6498]], "relaxed_in": "r²SCAN", "starting_structure": "a guess, made by putting other elements into another crystal's structure, and relaxing or resizing it with learned potentials"}, "values": {"electron_mass_mₑ": 13, "electron_masses_by_direction_mₑ": {"at 17° from [011]": 7.1, "at 2° from a": 14, "at 12° from [01−1]": "over 50"}, "electron_density_of_states_mass_mₑ": 5.7, "effective_density_of_conduction_states_at_300_K_per_cm3": 3.4e+20, "distance_to_the_next_conduction_band_of_its_spin_eV": 0.11, "distance_to_the_conduction_bottom_of_the_other_spin_eV": 0.19, "hole_mass_mₑ": "over 50", "hole_masses_by_direction_mₑ": {"at 15° from a": "over 50", "at 18° from [101]": "over 50", "normal to the ac plane": "over 50"}, "hole_density_of_states_mass_mₑ": 13, "effective_density_of_valence_states_at_300_K_per_cm3": 1.2e+21, "distance_to_the_next_valence_band_of_its_spin_eV": "over 3", "distance_to_the_valence_top_of_the_other_spin_eV": "over 3"}, "ground_state": {"method": "r²SCAN", "program": "dft", "energy_above_hull_meV_per_atom": 5, "magnetic_order": "ferromagnetic", "kind_of_order_is_decided_in_this_method": false}, "notes_on_the_results": {"notes": ["Electrons: 7.09 mₑ at 17° from [011], 13.5 at 2° from a and 90 at 12° from [01−1], with a harmonic mean of 13.3. Their density-of-states mass, that of one band with both spins which would hold as many carriers as all their valleys do, is 5.72 mₑ. At the edge's own wavevector, the next band of its spin lies 0.20 eV higher. Among the states within 0.1 eV of the edge, that vertical distance falls to about 0.11 eV. The other spin's edge lies about 0.19 eV higher.", "Holes: 62 mₑ at 15° from a, 190 at 18° from [101] and 1100 normal to the ac plane, with a harmonic mean of 130. Their density-of-states mass, that of one band with both spins which would hold as many carriers as all their valleys do, is 13.4 mₑ. At the edge's own wavevector, the next band of its spin lies 3.97 eV lower. Among the states within 0.1 eV of the edge, that vertical distance falls to about 3.86 eV. The other spin's edge lies about 3.88 eV lower.", "The gap of these bands, 0.67 eV, is well under HSE06's, 2.29, so their edges may be other states than the real ones, or have other shapes.", "The remaining notes are on the crystal's structure and ground state.", "The ground state's moments on protactinium are the spins alone, without the orbital moments that spin–orbit coupling brings. The real moments on protactinium, and their order, may be quite different, or they may vanish.", "The magnetic order is undecided, since the lowest states are too close to rank with confidence."], "on_the_method": {"known_error": "We have no test on magnets or on bands as narrow as its electrons' and holes', whose masses depend strongly on the functional, and whose real carriers often hop as small polarons."}}, "run_times": {"this_property": ["r²SCAN single point with band energies, 4 runs (30 atoms, 120 k-points, spin-polarised): from 2.2 min to 5.0 min (both of those: bands at 320 k-points) on 16 vCPUs, summing to 15 min.", "BoltzTraP2, band interpolation and Boltzmann transport (30 atoms, 12 bands, 292 irreducible k-points): 4 s on 4 vCPUs (Intel Xeon).", "Together these used 4.0 vCPU-hours."]}}